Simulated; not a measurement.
{"formula": "PtAu2F8", "space_group": "P-1", "property": "refractive index and optical absorption", "method": {"name": "r²SCAN+rVV10 by independent particles, moved to HSE06's gap, without excitons, local fields, phonons or spin–orbit coupling", "program": "dft", "known_error": "In our tests on 54 crystals with direct gaps over 1.2 eV, it missed the refractive index measured below the gap by 3% on average, while Abbe numbers were about a quarter too high, and absorption near the edge was often only half the measured."}, "notes": ["The onsets share the error of HSE06's gap. We have no test on such crystals, and in our tests on nine compounds of Pd, Pt or Ir without moments, none an oxide, fluoride or chloride, HSE06 missed the measured gap by 0.3 eV on average, either way."], "caution": "Some of these results are doubtful; see the notes after them.", "structure": {"cell": {"a": 5.386, "b": 5.648, "c": 6.161, "alpha": 82.35, "beta": 76.6, "gamma": 56.22}, "sites": [["Pt", "1a", 0, 0, 0], ["Au", "2i", 0.2531, 0.5163, 0.5904], ["F", "2i", 0.1634, 0.93, 0.2663], ["F", "2i", 0.2153, 0.4015, 0.32], ["F", "2i", 0.2862, 0.614, 0.8807], ["F", "2i", 0.2661, 0.1193, 0.8391]], "relaxed_in": "r²SCAN+rVV10", "starting_structure": "a calculated one from the Alexandria database"}, "values": {"refractive_index_at_long_wavelengths": 2.34, "electronic_permittivity": 5.47, "refractive_index_at_589_nm": 1.99, "refractive_index_at_589_nm_by_polarisation": {"at 39° from b": 0.95, "at 28° from a": 2.32, "at 57° from c": 2.55}, "birefringence_at_long_wavelengths": 0.818, "birefringence_at_589_nm": 1.601, "abbe_number": null, "onset_of_direct_absorption_at_1_per_μm_eV": 1.42, "onset_above_band_gap_eV": 0.06, "onset_of_direct_absorption_at_10_per_μm_eV": 1.51, "direct_absorption_at_589_nm_per_μm": 18, "efficiency_of_an_ideal_solar_cell_0.5_μm_thick_by_direct_absorption_percent": 31.3}, "ground_state": {"method": "r²SCAN+rVV10", "program": "dft", "energy_above_hull_meV_per_atom": 46, "magnetic_order": "none"}, "notes_on_the_results": {"notes": ["Every transition is moved up by 1.13 eV, which makes the least direct gap 1.42 eV, as in HSE06. The band gap in HSE06 is 1.36 eV, and without phonons nothing is absorbed between the two.", "The transition across r²SCAN+rVV10's least direct gap, at Γ, is weak: its Kane energy 2|p|²/m is 0.05 eV, as a mean over polarisations. No transition at that point up to 3.0 eV higher has a mean Kane energy of 1 eV. But absorption is strong just above that gap, so the transition across the least direct gap doesn't describe the edge.", "Some polarisation reaches 1 per μm at 1.42 eV, and at 1.53 eV all of them do, a spread of 0.11 eV. The first polarisation lies at 23° from a and the last at 51° from c, 82° apart.", "Up to 8 eV, the mean ε₂, smoothed, has peaks of 4.8 at 1.9 eV, 3.3 at 2.7 eV, 3.5 at 5.5 eV and 3.1 at 6.9 eV.", "Light of 589 nm lies above the direct gap, so the index there is the real part of a complex one, which we haven't tested and which can change fast with the wavelength. The mean index rises by 0.0983 from 656 to 486 nm, for an Abbe number of 10.0, which doesn't count, since the crystal absorbs at or near those wavelengths.", "Sunlight (AM1.5G) offers 34.2 mA/cm² above the band gap of 1.36 eV, of which a film 500 nm thick on a mirror, with no reflection at its front, absorbs 31.9 by direct transitions. With only the radiative loss of a perfect absorber with that gap, a film's efficiency would be 31.3%. That is as uncertain as the absorption near the edge.", "The shift exceeds the gap that it corrects, so the strength of the absorption near the edge is uncertain. Local fields would lower the index and the absorption most for light polarised perpendicular to its layers. In our tests on four layered semiconductors, that index less the one within the layers was 0.2 to 0.6 too high, so a large birefringence may be half the real one, and a small one many times too small or of the wrong sign. If p, d or f levels of Pt and Au form a band edge, spin–orbit coupling mixes them, which can brighten a weak or forbidden transition, though not one that parity forbids, and can shrink the spread between polarisations.", "The remaining notes are on the crystal's structure and ground state.", "In r²SCAN+rVV10, a gap as narrow as this crystal's is often half the real one, or less."]}, "run_times": {"this_property": ["HSE06 single point with band energies (11 atoms, 100 k-points, bands at 6 k-points): 33 s on 16 vCPUs (AMD EPYC).", "r²SCAN+rVV10 single point with independent-particle optics, 2 runs (11 atoms, 245 k-points): 15 s (1 k-point for the optics, 19 empty bands) and 2.0 min (39 empty bands) on 16 vCPUs (AMD EPYC).", "Together these used 44 vCPU-minutes."]}}